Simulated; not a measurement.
{"formula": "Cs2AgErCl6", "space_group": "Fm-3m", "property": "band gap", "method": {"name": "HSE06, without phonons or spin–orbit coupling", "program": "our DFT code"}, "notes": ["HSE06's band edges were sought on its k-mesh, at points where the ground state's bands lie at or near their edges, and where its own levels pointed to a narrower gap. So a place that symmetry doesn't fix is usually taken from those bands, and is only rough.", "Real 4f levels can lie within the gap, and absorb light below it.", "Coordinates of k are in the reciprocal axes of the conventional cell.", "The remaining notes are on the crystal's structure and ground state.", "Er is calculated as trivalent, with its 4f electrons held in the core, so their moment and levels are left out. Its PAW file is pslibrary's, regenerated with an added f projector that was set by agreement with VASP."], "values": {"band_gap_eV": 5.32, "gap_type": "indirect", "valence_top_at": "L", "conduction_bottom_at": "Γ", "least_direct_gap_eV": 5.87, "least_direct_gap_at": "near k = (0.11, 0, 0)"}, "structure": {"cell": {"a": 10.576}, "sites": [["Cs", "8c", 0.25, 0.25, 0.25], ["Ag", "4a", 0, 0, 0], ["Er", "4b", 0.5, 0.5, 0.5], ["Cl", "24e", 0.2551, 0, 0]], "relaxed_in": "r²SCAN+rVV10", "starting_structure": "a calculated one from the Alexandria database"}, "ground_state": {"method": "r²SCAN+rVV10", "program": "our DFT code", "energy_above_hull_meV_per_atom": 0, "band_gap_eV": 4.35, "magnetic_order_without_4f_moments": "none"}, "notes_on_the_results": {"on_the_method": {"known_error": "In our tests on ten ionic halides to which it gave 4 to 6 eV, HSE06 was 1.1 to 2.6 eV narrower than the measured band gap."}}, "run_times": {"this_property": ["Our DFT code, HSE06 single point with band energies (10 atoms, 16 k-points, bands at 3 k-points): 26 s on 16 vCPUs (Intel Xeon)."]}}